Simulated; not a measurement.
{"formula": "Ca3Rh8B6", "space_group": "Fmmm", "property": "Seebeck coefficient against doping and temperature", "of": {"carriers": "electrons"}, "method": {"name": "Boltzmann equation at a constant relaxation time, on r²SCAN's bands with spin–orbit coupling", "program": "The DFT code and BoltzTraP2 26.3.1", "known_error": "In our tests on six undoped semimetals at 300 K, it had the wrong sign in four, and missed the measured coefficients by 9 to 177 μV/K. In later tests with the DFT code on ScAs and WSi₂, whose bands overlap by over 1 eV, it had the right signs, and missed their small coefficients by up to 7 μV/K. Our only test on a doped crystal whose bands overlap by over 0.1 eV in r²SCAN was Cu₃SbSe₄, which is really a semiconductor, and there it missed measured coefficients by up to 340 μV/K. Our checks add no k-points between the lines that a note describes, so a value can occasionally be off by several times what they show, above all where many bands cross near an edge, as in a supercell."}, "notes": ["Each mass is that of one parabolic band with as many electrons and the same conductivity or Seebeck coefficient. Those are of the electrons alone, and count the undoped crystal's own among them.", "The values without an axis are for grains of all orientations side by side.", "While one sign of carrier conducts, the coefficient depends on how the relaxation time changes with energy, and not on its length. The second set of values has scattering in proportion to the density of states, which in doped crystals missed measurements by more, nearly always falling short, and sometimes had the wrong sign. Among undoped semimetals it had the measured sign in CoSi, NbP, NbAs, TaAs and ScAs, but on r²SCAN's bands not in Fe₂VAl.", "Doping only moves the Fermi level in the static crystal's bands, which is crude at 10²¹ per cm³. Phonon drag and polarons are left out, and whether the crystal can be so doped or so heated isn't calculated."], "caution": "Some of these results are doubtful; see the notes after them.", "values": {"net_doping_per_cm3": [1e+18, 1e+19, 1e+20, 1e+21], "seebeck_coefficient_microvolt_per_K": {"300 K": [0, 0, 0, 1], "600 K": [-1, -1, 0, 2], "900 K": [-1, -1, 0, 3]}, "seebeck_coefficient_with_scattering_by_density_of_states_microvolt_per_K": {"300 K": [-11, -11, -11, -11], "600 K": [-19, -19, -18, -16], "900 K": [-21, -21, -21, -17]}, "seebeck_coefficient_by_axis_microvolt_per_K": {"a": {"300 K": [-3, -3, -3, -2], "600 K": [-5, -5, -4, -2], "900 K": [-5, -5, -5, -1]}, "b": {"300 K": [-3, -3, -3, -1], "600 K": [-10, -10, -10, -6], "900 K": [-14, -14, -13, -8]}, "c": {"300 K": [7, 7, 7, 6], "600 K": [12, 12, 13, 14], "900 K": [16, 16, 16, 19]}}, "conductivity_over_relaxation_time_1e18_per_ohm_m_s": {"300 K": [220, 220, 220, 220], "600 K": [220, 220, 220, 210], "900 K": [210, 210, 210, 210]}, "conductivity_over_relaxation_time_by_axis_1e18_per_ohm_m_s": {"a": {"300 K": [250, 250, 250, 250], "600 K": [250, 250, 250, 250], "900 K": [250, 250, 250, 250]}, "b": {"300 K": [190, 190, 190, 190], "600 K": [190, 190, 190, 190], "900 K": [180, 180, 180, 180]}, "c": {"300 K": [210, 210, 210, 200], "600 K": [210, 210, 210, 200], "900 K": [210, 210, 210, 200]}}, "undoped_seebeck_coefficient_microvolt_per_K": {"300 K": 0, "600 K": -1, "900 K": -1}, "undoped_seebeck_coefficient_with_scattering_by_density_of_states_microvolt_per_K": {"300 K": -11, "600 K": -19, "900 K": -21}, "undoped_seebeck_coefficient_by_axis_microvolt_per_K": {"a": {"300 K": -3, "600 K": -5, "900 K": -5}, "b": {"300 K": -3, "600 K": -10, "900 K": -14}, "c": {"300 K": 7, "600 K": 12, "900 K": 16}}, "undoped_conductivity_over_relaxation_time_1e18_per_ohm_m_s": {"300 K": 220, "600 K": 220, "900 K": 210}, "undoped_conductivity_over_relaxation_time_by_axis_1e18_per_ohm_m_s": {"a": {"300 K": 250, "600 K": 250, "900 K": 250}, "b": {"300 K": 190, "600 K": 190, "900 K": 180}, "c": {"300 K": 210, "600 K": 210, "900 K": 210}}, "undoped_carriers_of_each_sign_per_cm3": {"300 K": 2e+21, "600 K": 2.1e+21, "900 K": 2.3e+21}, "fermi_level_above_the_conduction_band_bottom_eV": {"300 K": [0.34, 0.34, 0.34, 0.39], "600 K": [0.34, 0.34, 0.35, 0.39], "900 K": [0.35, 0.35, 0.35, 0.4]}, "conductivity_mass_in_electron_masses": {"300 K": [0.58, 0.58, 0.58, 0.61], "600 K": [0.6, 0.6, 0.61, 0.64], "900 K": [0.65, 0.65, 0.65, 0.69]}, "seebeck_mass_in_electron_masses": {"300 K": [1.2, 1.2, 1.2, 1.1], "600 K": [1.2, 1.2, 1.2, 1.1], "900 K": [1.1, 1.1, 1.1, 0.98]}, "highest_power_factor_over_relaxation_time_1e10_W_per_m_K2_s": {"600 K": null, "900 K": null}, "doping_at_that_power_factor_per_cm3": {"600 K": null, "900 K": null}, "seebeck_coefficient_at_that_power_factor_microvolt_per_K": {"600 K": null, "900 K": null}, "overlap_of_these_bands_eV": 0.84}, "structure": {"cell": {"a": 5.499, "b": 9.725, "c": 17.01}, "sites": [["Ca", "4a", 0, 0, 0], ["Ca", "8i", 0, 0, 0.1821], ["Rh", "8f", 0.25, 0.25, 0.25], ["Rh", "8i", 0, 0, 0.4136], ["Rh", "16j", 0.25, 0.25, 0.0848], ["B", "8h", 0, 0.3335, 0], ["B", "16m", 0, 0.16, 0.3288]], "relaxed_in": "r²SCAN", "starting_structure": "a measured one from the Crystallography Open Database"}, "ground_state": {"method": "r²SCAN", "program": "dft", "energy_above_hull_meV_per_atom": 0, "magnetic_order": "none"}, "notes_on_the_results": {"notes": ["The undoped crystal's own electrons and holes change the coefficient by 10 μV/K or more up to 10²¹ per cm³ at 300 K, up to 10²¹ at 600 K and up to 10²¹ at 900 K, and the second set's often at heavier doping and lower temperature too. Those values, of which some even have their sign reversed, hang on the overlap, and on giving electrons and holes the same relaxation time. r²SCAN can close a real gap.", "The bands have an overlap of 0.84 eV, against an overlap of 0.82 eV without spin–orbit coupling. A narrow gap or an overlap can change much with the method, and these results with it.", "Within 0.3 eV of their bottom, the conduction bands have minima at a point near k = (0.31, 0.98, 0.57) (4 valleys) and at a point near k = (0.26, 0.67, 1) (4 valleys, 0.06 eV higher). Here k is in the reciprocal axes of the conventional cell. Valleys with a barrier of under 15 meV between them count as one. Where two bands cross, the interpolation can make the crossing look like a valley.", "The sums count the calculated bands' states within 1.2 eV of the band edges, with BoltzTraP2's limit on the Fermi function's argument (fd._FD_XMAX) set to 60. For the second set, our script finds the mean squared velocity at each energy in bins of 0.005 meV, on up to eight randomly shifted k-meshes.", "BoltzTraP2 interpolated the bands from 2,236 k-points that symmetry leaves distinct, and misses further points in and around the overlap by about 5 meV. The crystal's lattice planes lie up to 8.5 Å apart, so each k-point near a band edge was put on a line of 16 across the zone, at right angles to those planes. As a check, the sums were repeated with lines of half as many, and with a Fourier series that is smoother from one line to the next, and on a coarser mesh of the interpolated bands, each time with other random shifts. That changes the given tables of Seebeck coefficients and conductivities by 3% or less, with a coefficient's size taken as at least 86 μV/K and at most 500. Any that it changes by over 5%, or doesn't give, is null, as is an axis's coefficient wherever its conductivity is. So is any mass or power factor that rests on one, or itself changes by over 10%, or whose best doping isn't settled.", "If the real crystal has a gap, even HSE06 may leave it too narrow or closed, since the structure was relaxed without one, which can move the bonds that set it.", "The undoped values hang on the overlap, and the coefficient above all on the assumption that electrons and holes have the same relaxation time.", "The highest power factor is sought among the dopings of 10¹⁷ to 10²¹ per cm³ that give the coefficient the carriers' own sign, and leave the Fermi level within 0.5 eV of the overlap. At 300 K there is no such doping."]}, "run_times": {"this_property": ["r²SCAN+SOC single point with band energies, 15 runs (17 atoms, 240 k-points): from 44 s (bands at 44 k-points) to 5.2 min (bands at 184 k-points) on 16 vCPUs, summing to 31 min.", "BoltzTraP2, band interpolation and Boltzmann transport, 4 runs (17 atoms, 21 bands): from 76 s to 2.7 min (both of those: 2,236 irreducible k-points) on 4 vCPUs (AMD EPYC), summing to 8.0 min.", "BoltzTraP2, band interpolation and search for valleys (17 atoms, 21 bands, 770 irreducible k-points): 20 s on 4 vCPUs (Intel Xeon).", "Together these used 8.9 vCPU-hours."]}}